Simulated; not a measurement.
{"formula": "PdH", "space_group": "Fm-3m", "property": "the elastic constants, and the bulk, shear and Young's moduli, in HSE06", "method": {"name": "small strains in HSE06, starting from the crystal as relaxed in HSE06", "program": "dft", "run_in": "HSE06", "as_run": ["The DFT code strained the relaxed crystal in HSE06. Its stresses are corrected for a coarse k-mesh by runs of r²SCAN. r²SCAN has next to no gap there, so that correction is rough."], "in_general": "The crystal is relaxed in HSE06, with D3 dispersion if its ground state is in HSE06+D3 or has layers, chains or molecules, and strained slightly along each independent direction, in its magnetic order. Each cell's atoms are relaxed on a coarse k-mesh, and r²SCAN's change of stress on a fine one corrects for that, except in magnetic, correlated or nearly gapless insulators. The moduli are Hill's means at 0 K. The DFT code relaxes the crystal and each strained cell's atoms, and gives the stresses. Our own scripts combine them and fit the constants.", "caveats": ["Those differ slightly, which adds to the error of any difference between the runs, and can by itself fail a check."]}, "caution": "Some of these results are doubtful; see the notes after them.", "values": {"bulk_modulus_in_HSE06_in_GPa": 188, "shear_modulus_in_HSE06_in_GPa": 44, "Young's_modulus_in_HSE06_in_GPa": 122}, "structure": {"cell": {"a": 4.091}, "sites": [["Pd", "4a", 0, 0, 0], ["H", "4b", 0.5, 0.5, 0.5]], "relaxed_in": "HSE06", "starting_structure": "a measured one from the Crystallography Open Database"}, "notes_on_the_results": {"notes": ["The DFT code strained the relaxed crystal in HSE06. Its stresses are corrected for a coarse k-mesh by runs of r²SCAN. r²SCAN has next to no gap there, so that correction is rough.", "Elastic constants in GPa (atoms relaxed under strains of about 2%): C₁₁ = 217, C₁₂ = 174, C₄₄ = 70.1.", "A polycrystal, by Hill's mean: bulk modulus 188 GPa, shear modulus 43.7 GPa, Young's modulus 122 GPa, Poisson's ratio 0.39. The crystal is so anisotropic that the mean is only a rough guide, since Reuss's and Voigt's bounds put the shear modulus between 36.7 and 50.6 GPa.", "With 4,096 k-points on the coarse mesh in place of 2,744, the bulk and shear moduli are 188 and 44.2 GPa, and single strains' stiffnesses move by up to 4%.", "Held at the hybrid's lattice and not its own, and with its atoms relaxed, r²SCAN gives a bulk modulus of 195 GPa and a shear modulus of 40.0 GPa."], "on_the_method": {"caveats": ["With 4,096 k-points on the coarse mesh in place of 2,744, the bulk and shear moduli are 188 and 44.2 GPa, and single strains' stiffnesses move by up to 4%."]}}, "run_times": {"this_calculation": ["r²SCAN relaxation in a fixed cell for the elastic constants (2 atoms, 28×28×28 k-mesh, 1 step): 12 s on 4 vCPUs (Intel Xeon).", "r²SCAN relaxation in a fixed cell for the elastic constants, 2 runs (2 atoms, 28×28×28 k-mesh, 1 step): 5 to 18 s each on 16 vCPUs (AMD EPYC).", "HSE06 relaxation in a fixed cell for the elastic constants, 2 runs (2 atoms, 14×14×14 k-mesh, 1 step): 34 to 51 s each on 16 vCPUs (AMD EPYC).", "r²SCAN single point for the elastic constants, 4 runs (2 atoms): from 3 s (14×14×14 k-mesh) to 4 s (16×16×16 k-mesh) on 4 vCPUs (AMD EPYC), summing to 14 s.", "r²SCAN single point for the elastic constants, 2 runs (2 atoms, 28×28×28 k-mesh): 9 to 31 s each on 4 vCPUs.", "HSE06 single point for the elastic constants, 2 runs (2 atoms, 16×16×16 k-mesh): 94 s to 3.1 min each on 16 vCPUs (AMD EPYC).", "Together these used 1.8 vCPU-hours."]}}